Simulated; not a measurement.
{"material": "amorphous Si₇₆B₁₈Ti₆ oxide", "family": "silicate glasses and oxynitrides", "design": {"base": "Si", "second": "B", "second_percent": 18, "third": "Ti", "third_percent": 6, "fourth": null, "fourth_percent": 0, "nitrogen": 0}, "nominal_atomic_percent": {"B": 6.19, "O": 65.64, "Si": 26.12, "Ti": 2.06}, "method": "One cell of this glass, which learned potentials quenched from the melt and DFT then relaxed. One cell's values scatter about the glass's. Springs kept the hot anions from pairing. So fast a quench leaves more disorder than a real glass has, and the composition may really crystallise or unmix. VASP then calculated the cells in r²SCAN+rVV10 at one k-point, without spin. A cell counts as relaxed if no force is over 0.15 eV/Å. A learned potential proposes how the ions follow a strain or a field, and directions in which it slides are pinned. That can leave one cell's modulus a fifth too high. The moduli are Voigt's averages, an upper bound. Neighbours are counted within 1.32 times the cation's usual distance to its three nearest anions, and their means are over the cations. The mean bond length averages each kind of bond's median. The formation energy is from the elements' crystals and molecules, whose runs had their own cutoff and k-meshes, with no correction. The electrons' responses are plain r²SCAN's. The spectrum is of independent electrons on a finer mesh, with the empty bands raised by HSE06's shift. Tauc's line is fitted where α is 30,000 to 100,000 per cm, and no gap is given where it ends well below the cells' lowest transitions. The index is at 633 nm, from ε∞ in a finite field, with that spectrum's dispersion.", "check_against_measurements": {"summary": "Against measurements on dense films and bulk glasses of oxides and oxynitrides, this method's mean error, and its root-mean-square error in a change, were: density 1% low and 5% (45 cases); Young's modulus 18% low and 21% (29 cases); index 1% high and 3% (34 cases); dielectric constant κ 3% low and 37% (76 cases); Tauc gap 13% low and 23% (31 cases, and 1 with no value). Over amorphous materials of all sorts, they were 1% high and 2% for 50 bond lengths, and 1% high and 13% for 53 coordination numbers. No formation energy or thermal conductivity was compared.", "properties": {"density": {"bar": "met", "least_change_taken_as_resolved": "12%"}, "Young's modulus": {"bar": "missed, with an error in a change of 21% (23% among films), against a bar of 11% and 64% for predicting no change", "least_change_taken_as_resolved": "26%"}, "refractive index": {"bar": "missed, with an error in a change of 4.1% among films, against a bar of 3.5% and 19% for predicting no change", "least_change_taken_as_resolved": "7%"}, "dielectric constant κ": {"bar": "missed, with an error in a change of 37% (45% among films), against a bar of 15% and 90% for predicting no change", "least_change_taken_as_resolved": "57%"}, "Tauc gap": {"bar": "missed, with an error in a change of 23%, against a bar of 9% and 39% for predicting no change", "least_change_taken_as_resolved": "26%"}, "mean bond length": {"bar": "missed, with an error in a change of 2.7% among films, against a bar of 2% and 22% for predicting no change", "least_change_taken_as_resolved": "4%"}, "mean coordination number": {"bar": "missed, with an error in a change of 13% (15% among films), against a bar of 10% and 69% for predicting no change", "least_change_taken_as_resolved": "17%"}}}, "caution": "Some of these results are doubtful; see the notes after them.", "atoms_in_the_cell": {"B": 6, "O": 65, "Si": 26, "Ti": 2}, "density_g_per_cm3": 2.005, "youngs_modulus_gpa": 41.204, "mean_coordination": 3.853, "mean_bond_length_angstrom": 1.602, "formation_energy_ev_per_atom": -2.906, "static_dielectric_constant": 3.645, "refractive_index": 1.447, "bulk_modulus_gpa": 28.685, "shear_modulus_gpa": 16.343, "electronic_dielectric_constant": 2.069, "hse06_gap_between_levels_at_gamma_ev": 5.522, "failures": [], "structure_from_the_learned_potential": {"cubic_cell_side_angstrom": 11.706, "positions_angstrom": {"B": [[2.344, 2.881, 7.629], [9.132, 4.59, 6.96], [3.455, 0.367, 10.372], [9.222, 2.786, 3.325], [5.858, 3.482, 1.756], [2.884, 1.493, 2.385]], "O": [[11.154, 8.17, 3.891], [4.156, 1.548, 10.392], [1.689, 1.234, 1.783], [10.735, 10.698, 4.157], [10.931, 9.376, 8.963], [3.99, 0.838, 1.931], [4.797, 3.253, 5.239], [9.831, 1.661, 5.957], [1.419, 5.815, 11.423], [8.642, 9.048, 3.969], [2.972, 2.39, 3.411], [9.296, 8.797, 10.981], [7.61, 9.197, 1.214], [5.03, 0.185, 5.918], [8.356, 3.047, 4.284], [5.271, 9.06, 2.463], [2.089, 9.551, 8.335], [2.306, 0.235, 11.08], [0.826, 9.087, 6.028], [10.856, 4.563, 11.104], [3.923, 11.029, 9.622], [3.816, 7.275, 3.818], [4.022, 8.321, 9.587], [0.78, 2.461, 11.357], [10.748, 7.264, 6.324], [8.265, 3.536, 6.906], [9.026, 11.216, 0.171], [6.983, 1.511, 6.002], [0.267, 11.262, 7.496], [10.113, 9.414, 1.811], [9.319, 7.428, 8.637], [6.283, 7.926, 4.586], [10.48, 4.435, 7.1], [3.076, 2.013, 6.861], [1.367, 6.78, 4.879], [3.217, 7.641, 0.333], [8.585, 5.803, 6.784], [5.306, 2.567, 8.193], [11.569, 0.076, 0.145], [11.154, 2.887, 9.124], [8.317, 0.108, 4.544], [4.209, 9.633, 4.756], [5.392, 6.546, 11.043], [6.197, 4.394, 0.789], [2.576, 11.012, 6.221], [1.166, 3.382, 7.176], [5.361, 9.153, 11.582], [1.923, 6.348, 2.28], [2.996, 4.852, 4.195], [9.529, 10.777, 7.089], [8.235, 8.28, 6.409], [4.888, 4.096, 10.262], [9.881, 1.998, 11.216], [5.078, 3.899, 2.79], [10.183, 0.066, 9.529], [2.832, 3.249, 8.858], [6.088, 11.286, 1.189], [6.768, 10.248, 5.521], [6.261, 2.182, 1.619], [10.038, 2.558, 2.451], [0.478, 5.285, 8.954], [11.191, 7.179, 10.471], [3.678, 5.095, 0.705], [5.99, 0.489, 3.646], [4.53, 9.74, 7.427]], "Si": [[3.641, 9.663, 8.791], [5.599, 0.789, 2.121], [10.173, 8.198, 9.772], [6.704, 0.113, 5.05], [6.079, 9.676, 1.212], [5.057, 5.043, 11.548], [9.034, 9.651, 0.623], [4.899, 8.449, 3.906], [10.153, 9.357, 3.428], [4.497, 7.904, 11.07], [4.116, 10.529, 6.073], [1.185, 1.01, 0.262], [11.681, 4.002, 8.081], [10.14, 0.399, 11.128], [7.507, 8.861, 5.107], [1.414, 10.213, 7.016], [4.31, 2.853, 9.449], [10.611, 10.822, 8.307], [8.384, 2.382, 5.809], [0.176, 7.808, 5.29], [0.132, 5.717, 10.486], [3.948, 3.593, 3.899], [2.502, 6.331, 3.802], [9.281, 7.235, 7.031], [2.527, 6.237, 0.785], [11.067, 2.993, 10.748]], "Ti": [[4.855, 2.022, 6.537], [9.815, 11.603, 5.457]]}}, "structure_relaxed_by_dft": {"cubic_cell_side_angstrom": 11.693, "positions_angstrom": {"B": [[2.352, 2.835, 7.645], [9.144, 4.565, 6.92], [3.444, 0.361, 10.391], [9.103, 3.012, 3.217], [5.871, 3.477, 1.788], [2.877, 1.518, 2.391]], "O": [[11.169, 8.16, 3.883], [4.204, 1.508, 10.393], [1.668, 1.241, 1.815], [10.731, 10.707, 4.05], [10.819, 9.355, 8.857], [3.995, 0.939, 1.861], [4.841, 3.244, 5.252], [9.832, 1.711, 5.749], [1.378, 5.78, 11.468], [8.666, 9.033, 3.963], [2.975, 2.365, 3.465], [9.264, 8.748, 10.933], [7.592, 9.167, 1.197], [5.051, 0.157, 5.953], [8.24, 3.11, 4.208], [5.291, 9.081, 2.505], [2.076, 9.493, 8.334], [2.276, 0.309, 11.077], [0.783, 9.131, 6.022], [10.781, 4.593, 11.068], [3.868, 10.971, 9.673], [3.862, 7.237, 3.8], [3.997, 8.272, 9.606], [0.719, 2.505, 11.416], [10.775, 7.235, 6.321], [8.284, 3.503, 6.855], [9.006, 11.171, 0.157], [7.001, 1.489, 5.951], [0.3, 11.274, 7.555], [10.105, 9.341, 1.765], [9.323, 7.308, 8.622], [6.318, 7.9, 4.597], [10.48, 4.429, 7.136], [3.098, 1.993, 6.855], [1.421, 6.815, 4.908], [3.199, 7.6, 0.365], [8.601, 5.774, 6.673], [5.326, 2.545, 8.193], [11.529, 0.097, 0.143], [11.135, 2.864, 9.149], [8.275, 0.102, 4.417], [4.221, 9.577, 4.812], [5.392, 6.53, 11.069], [6.201, 4.388, 0.814], [2.59, 10.997, 6.256], [1.166, 3.331, 7.2], [5.318, 9.139, 11.604], [1.933, 6.298, 2.32], [3.008, 4.836, 4.254], [9.548, 10.867, 6.99], [8.283, 8.283, 6.417], [4.897, 4.072, 10.271], [9.815, 1.995, 11.211], [5.051, 3.886, 2.793], [10.142, 0.063, 9.507], [2.842, 3.183, 8.881], [6.079, 11.281, 1.188], [6.802, 10.231, 5.523], [6.323, 2.188, 1.685], [9.915, 2.938, 2.314], [0.517, 5.247, 8.971], [11.231, 7.207, 10.417], [3.665, 5.053, 0.704], [5.881, 0.452, 3.653], [4.535, 9.719, 7.472]], "Si": [[3.62, 9.619, 8.819], [5.591, 0.804, 2.114], [10.149, 8.163, 9.72], [6.685, 0.094, 5.017], [6.068, 9.671, 1.225], [5.058, 5.021, 11.555], [9.014, 9.602, 0.589], [4.927, 8.424, 3.929], [10.165, 9.327, 3.383], [4.478, 7.875, 11.092], [4.124, 10.497, 6.112], [1.151, 1.042, 0.291], [11.677, 3.97, 8.104], [10.099, 0.399, 11.105], [7.541, 8.842, 5.112], [1.409, 10.208, 7.037], [4.334, 2.82, 9.459], [10.574, 10.842, 8.258], [8.362, 2.403, 5.704], [0.198, 7.815, 5.292], [0.126, 5.718, 10.482], [3.954, 3.577, 3.933], [2.531, 6.315, 3.832], [9.3, 7.19, 7.005], [2.511, 6.193, 0.816], [11.0, 3.011, 10.77]], "Ti": [[4.872, 2.003, 6.539], [9.79, 11.624, 5.32]]}}, "notes_on_the_results": {"known_limit": "Over the 6 cells of amorphous Si₇₆B₁₈Ti₆ oxide, 2 of the 36 B atoms have only two neighbours. The learned potential's fast quench often leaves such atoms, so boron's coordination here, and the properties that depend on it, needn't be a real glass's."}, "run_times": ["melt and quench on the learned potential PET-MAD-S 1.6 (with VASP's single points, to correct its pressure), 6 runs (99 atoms): 7,109 to 9,586 s each on 4 vCPUs (AMD EPYC).", "r²SCAN+rVV10 relaxation in VASP, 6 runs (99 atoms): 323 to 1,065 s each on 16 vCPUs (AMD EPYC, Intel Xeon).", "r²SCAN response to a field in VASP, 4 runs (99 atoms): 1,176 to 2,073 s each on 16 vCPUs (AMD EPYC, Intel Xeon).", "r²SCAN response to a field in VASP (again, by damped steps, as the Born charges had missed their sum rule), 3 runs (99 atoms): 1,811 to 2,762 s each on 16 vCPUs (AMD EPYC).", "r²SCAN+rVV10 force constants in VASP, 4 runs (99 atoms): 562 to 1,006 s each on 16 vCPUs (AMD EPYC).", "r²SCAN+rVV10 elastic constants in VASP, 6 runs (99 atoms): 1,073 to 1,368 s each on 16 vCPUs (AMD EPYC, Intel Xeon).", "HSE06 levels in VASP, 4 runs (99 atoms): 119 to 188 s each on 16 vCPUs (AMD EPYC).", "r²SCAN optical spectrum in VASP, 4 runs (99 atoms): 424 to 794 s each on 16 vCPUs (AMD EPYC, Intel Xeon)."]}